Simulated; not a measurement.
{"formula": "NaCrSi2O6", "space_group": "C2/c", "property": "electric field gradients and quadrupole couplings", "method": {"name": "r²SCAN+U (U = 1 eV on Cr)", "program": "dft", "known_error": "In our tests on 74 crystals, none a known magnet or with a U, 83 quadrupole couplings lay typically 10% from the measured ones, but small ones can be far off, and in four salts with nearly degenerate d orbitals Fe's Mössbauer splittings were mostly 1.6 to 3 times too large."}, "notes": ["The gradients are for atoms at rest. Vzz is the tensor's principal value of largest size. A coupling is the size of eQVzz/h, for the isotope's tabulated quadrupole moment Q (Stone, IAEA, INDC(NDS)-0833, 2021). A site's number counts its element's sites in the structure's order.", "The gradients are those of the magnetic state, whose order, uneven filling of the orbitals or slight distortion can give a site a gradient or an asymmetry that the structure's symmetry forbids. Where it makes a site's atoms differ, the largest is given. An NQR line leaves out the hyperfine field of that order, which would split it.", "The remaining notes are on the crystal's structure and ground state.", "In our tests on oxides, the gap in r²SCAN with a U missed measured ones by 0.5 eV on average, and was about as often too wide as too narrow.", "r²SCAN+U can choose the wrong magnetic order, or give one to a crystal that really has none."], "caution": "The crystal's structure or ground state is in some doubt; see the notes after the results.", "structure": {"cell": {"a": 9.593, "b": 8.714, "c": 5.28, "beta": 107.68}, "sites": [["Na", "4e", 0, 0.2006, 0.25], ["Cr", "4e", 0, 0.5924, 0.25], ["Si", "8f", 0.2072, 0.0916, 0.7648], ["O", "8f", 0.114, 0.4201, 0.1375], ["O", "8f", 0.1393, 0.2589, 0.6944], ["O", "8f", 0.1467, 0.0097, 0.9899]], "relaxed_in": "r²SCAN+U (U = 1 eV on Cr)", "starting_structure": "a measured one from the Crystallography Open Database"}, "values": {"sites": {"Na": {"Vzz_1e21_V_per_m2": 1.33, "asymmetry": 0.18, "Vzz_axis": "at 54° to its shortest bond (to O)", "isotope": "23Na", "quadrupole_coupling_size_MHz": 3.35, "highest_NQR_line_MHz": 1.68}, "Cr": {"Vzz_1e21_V_per_m2": 0.77, "asymmetry": 0.12, "isotope": "53Cr", "quadrupole_coupling_size_MHz": 2.78, "highest_NQR_line_MHz": 1.39}, "Si": {"Vzz_1e21_V_per_m2": -3.15, "asymmetry": 0.2}, "O1": {"Vzz_1e21_V_per_m2": -6.04, "asymmetry": 0.74, "isotope": "17O", "quadrupole_coupling_size_MHz": 3.74, "highest_NQR_line_MHz": 1.03}, "O2": {"Vzz_1e21_V_per_m2": 7.44, "asymmetry": 0.13, "isotope": "17O", "quadrupole_coupling_size_MHz": 4.6, "highest_NQR_line_MHz": 1.38}, "O3": {"Vzz_1e21_V_per_m2": 8.7, "asymmetry": 0.17, "isotope": "17O", "quadrupole_coupling_size_MHz": 5.38, "highest_NQR_line_MHz": 1.61}}}, "ground_state": {"method": "r²SCAN+U", "program": "dft", "energy_above_hull_meV_per_atom": 0, "magnetic_order": "ferromagnetic", "kind_of_order_is_decided_in_this_method": false}, "notes_on_the_results": {"notes": ["The remaining notes are on the crystal's structure and ground state.", "The magnetic order is undecided, since the lowest states are too close to rank with confidence.", "The gap depends on the order: in r²SCAN+U and on the same k-points, another state, with opposed spins and no net moment, has a gap that is 0.12 eV wider."]}, "run_times": {"this_property": ["r²SCAN+U single point with electric field gradients (20 atoms, 240 k-points, spin-polarised): 21 s on 16 vCPUs (AMD EPYC)."]}}